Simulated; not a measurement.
{"formula": "La8Ga2Sn", "space_group": "C2/m", "property": "Bader charges", "method": {"name": "r²SCAN, with Bader's analysis of the density", "program": "our DFT code", "known_error": "In our tests on over 100 crystals, our DFT code's and VASP's mean charges of an element differed by 0.01 e in the median, and by about 0.3 e at most, in perchlorates, where our DFT code's match a calculation with all the electrons."}, "notes": ["Sites are numbered by element in the order of the structure's list, and are given only where an element's atoms differ by 0.05 e or more.", "A Bader charge is not an oxidation state: in a salt it's usually smaller, and in an alloy it also counts how the atoms share the space.", "Our own script averages the atoms' charges, and gives any maximum of the density on a bond between two like atoms of a non-metal or metalloid to those atoms.", "Electrons between the atoms, as in an electride, count as an atom's unless the density has a maximum there.", "The values leave out spin–orbit coupling."], "values": {"mean_charges_e": {"La": 0.62, "Ga": -1.62, "Sn": -1.75}, "charges_of_unlike_sites_e": {"La1": 0.73, "La2": 0.61, "La3": 0.75, "La4": 0.41}, "mean_basin_volumes_Å3": {"La": 29.7, "Ga": 31.1, "Sn": 42.7}}, "structure": {"cell": {"a": 17.955, "b": 4.939, "c": 8.305, "beta": 111.44}, "sites": [["La", "4i", 0.1119, 0, 0.4415], ["La", "4i", 0.1718, 0, 0.9282], ["La", "4i", 0.338, 0, 0.7453], ["La", "4i", 0.4459, 0, 0.2577], ["Ga", "4i", 0.2828, 0, 0.3212], ["Sn", "2a", 0, 0, 0]], "relaxed_in": "r²SCAN", "starting_structure": "a calculated one from the Alexandria database"}, "ground_state": {"method": "r²SCAN", "program": "our DFT code", "energy_above_hull_meV_per_atom": 46, "magnetic_order": "none"}, "run_times": {"this_property": ["Our DFT code, r²SCAN single point with Bader charges (11 atoms, 288 k-points): 31 s on 16 vCPUs (Intel Xeon)."]}}